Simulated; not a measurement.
{"formula": "Ni3TeO6", "space_group": "R3", "property": "relaxed structure and formation energy", "method": {"name": "r²SCAN+U (U = 2.4 eV on Ni)", "program": "dft", "known_error": "On oxides and halides with a U in our tests, it missed measured formation enthalpies by 0.03 eV per atom and volumes by 1% on average. Its competing phases and elements may have used any of our builds. Put on one zero, their energies agreed within 0.13 meV per atom in nine of ten, but about one magnetic run in fifty ended in another state."}, "notes": ["A learned potential took the relaxation's first steps, and DFT finished it. No distortion of lower symmetry was looked for, except any that an order of spins or orbitals brings, so the crystal may be unstable against one.", "The values with spin–orbit coupling rest on a further run, with no atom moved and the spins started along c. All the others leave it out.", "The hull is built from a list of measured and predicted phases of these elements, in the same method. Most of those were relaxed by a learned potential and then loosely by DFT, which in a few left the potential's cell as it was.", "The energies of the metals with a U, and of O₂, F₂ and Cl₂, each have a shift that is fitted to measured formation enthalpies.", "A label such as Ni1 counts that element's sites, in the structure's order.", "The formation energy is relative to Ni's fitted energy, trigonal Te and O₂'s fitted energy.", "Its gap is called direct or indirect in the zone of the magnetic cell, which is twice as large as the crystal's primitive cell and folds its bands.", "In our tests on oxides of divalent Mn or Ni, the gap in r²SCAN with a U was mostly too narrow, by up to 1.8 eV.", "r²SCAN+U can choose the wrong magnetic order, or give one to a crystal that really has none."], "structure": {"cell": {"a": 5.117, "c": 13.805}, "sites": [["Ni", "3a", 0, 0, 0], ["Ni", "3a", 0, 0, 0.2026], ["Ni", "3a", 0, 0, 0.4933], ["Te", "3a", 0, 0, 0.694], ["O", "9b", 0.0309, 0.6916, 0.7641], ["O", "9b", 0.0406, 0.3706, 0.2694]], "relaxed_in": "r²SCAN+U (U = 2.4 eV on Ni)", "before_relaxation": {"source": "a measured one from the Crystallography Open Database", "space_group": "R3", "cell": {"a": 5.109, "c": 13.767}, "sites": [["Ni", "3a", 0, 0, 0], ["Ni", "3a", 0, 0, 0.2017], ["Ni", "3a", 0, 0, 0.4939], ["Te", "3a", 0, 0, 0.6958], ["O", "9b", 0.032, 0.6917, 0.7659], ["O", "9b", 0.04, 0.3702, 0.2718]]}}, "values": {"formation_energy_eV_per_atom": -1.264, "energy_above_hull_meV_per_atom": 0, "band_gap_eV": 2.37, "gap_is_direct": false, "least_direct_gap_eV": 2.44, "density_g_per_cm3": 6.36, "volume_Å3_per_atom": 10.43, "magnetic_order": "antiferromagnetic", "kind_of_order_is_decided_in_this_method": true, "net_moment_μB_per_formula_unit": 0.0, "formation_energy_with_spin_orbit_eV_per_atom": -1.256, "band_gap_with_spin_orbit_eV": 2.37, "dimensions_of_bonding": 3, "is_polar": true, "nearest_neighbours_Å": {"Te–O": 1.92, "Ni–O": 2.02}, "neighbours": {"Ni1": "6 O (3 at 2.03 and 3 at 2.10 Å) [NiO₆ octahedron, angles 81 to 102°]", "Ni2": "6 O (3 at 2.02 and 3 at 2.17 Å) [NiO₆ octahedron, angles 80 to 101°]", "Ni3": "6 O (3 at 2.04 and 3 at 2.13 Å) [NiO₆ octahedron, angles 75 to 103°]", "Te": "6 O (3 at 1.92 and 3 at 1.96 Å) [TeO₆ octahedron, angles 83 to 97°]", "O1": "1 Te at 1.92 Å and 3 Ni (1 at 2.04, 1 at 2.10 and 1 at 2.17 Å)", "O2": "1 Te at 1.96 Å and 3 Ni (1 at 2.02, 1 at 2.03 and 1 at 2.13 Å)"}, "shortest_distances_of_other_pairs_Å": {"Ni–Ni": 2.8}, "lowest_mixture_of_other_formulas": [{"formula": "NiTeO4", "space_group": "P2_1/c", "share_of_atoms": 0.6, "formation_energy_eV_per_atom": -1.219, "structure_is_from": "the Materials Project"}, {"formula": "NiO", "space_group": "Fm-3m", "share_of_atoms": 0.4, "formation_energy_eV_per_atom": -1.234, "structure_is_from": "the Materials Project"}], "energy_above_that_mixture_meV_per_atom": -39}, "measured": ["Measured at 292 K: a = 5.109 Å and c = 13.767 Å (Becker and Berger, Acta Crystallographica E, 2006; COD 2211031). The relaxed volume is 0.6% larger. In the measured cell, the relaxed fractional coordinates put every atom within 0.04 Å of its measured place.", "The measured optical gap is about 2.6 eV, the onset of strong interband transitions, at 4.2 and 300 K, from optical transmittance, on a single crystal, taken here to be of the form with space group R3 (Yokosuk et al., Physical Review Letters, 2016).", "The measured magnetic order is antiferromagnetic, collinear, with k = (0, 0, 3/2), at 1.5 K, by neutron diffraction, on a powder (Lass et al., arXiv:2610.29420, 2026).", "The measured ordered moment of its Ni atoms is 1.93 μB, taken as equal on the three Ni sites, at 1.5 K, by neutron diffraction, on a powder (Lass et al., arXiv:2610.29420, 2026).", "The measured Néel temperature is about 52 K, by magnetometry, on a single crystal (Ghosh et al., Scientific Reports, 2018).", "The measured direction of the moments is along c (quoted by Li et al., Nature Communications, 2017).", "The measured Weiss temperature is −49 K, from the magnetic susceptibility (Ivanov et al., arXiv:1304.0474, 2013).", "The measured highest Raman-active phonon that isn't an LO mode is 693 cm⁻¹, at 4 K, by Raman scattering, on a single crystal (Skiadopoulou et al., Physical Review B, 2017).", "A real order can be non-collinear, or repeat over a longer distance than any of the few arrangements that are calculated.", "An ordered moment that is measured by neutrons includes the orbital part, and in an antiferromagnet is lowered by zero-point fluctuations of the spins, while a calculated one is the spin within a sphere.", "Measured: band gap 2.6 eV (single crystal, optical transmittance).", "Measured: formation enthalpy -1265 kJ/mol (powder, 298 K, transpiration vapour pressure).", "Measured: volume 10.34 Å³/atom (diffraction).", "Measured: volume 10.37 Å³/atom (292 K, diffraction)."], "notes_on_the_results": {"notes": ["Through its 6 O, Ni1 shares a face with 1 Ni, edges with 3 Te, and corners with 9 Ni (Ni–O–Ni 117 to 132°). Through its 6 O, Ni2 shares a face with 1 Ni, edges with 3 Ni, and corners with 3 Ni (Ni–O–Ni 117°) and 6 Te. Through its 6 O, Ni3 shares a face with 1 Te, edges with 3 Ni, and corners with 6 Ni (Ni–O–Ni 126 to 132°) and 3 Te. Through its 6 O, Te shares a face with 1 Ni, edges with 3 Ni, and corners with 9 Ni.", "Another structure of this formula, one built by analogy with a form of Mn₃TeO₆, in space group R-3, lies 40 meV per atom above the crystal.", "The relaxed crystal is itself among the listed phases, one from the Materials Project, and the Materials Project or the COD lists a sample in its space group.", "Occupations of the d shells' natural orbitals, out of 1 for each spin, with U = 2.4 eV on Ni: Ni1, majority 1.00 × 5 and minority 1.00 × 2, 0.99, 0.15 × 2; Ni2, majority 1.00 × 3, 0.99 × 2 and minority 1.00 × 3, 0.13 × 2; Ni3, majority 1.00 × 3, 0.99 × 2 and minority 1.00 × 2, 0.99, 0.14 × 2."]}, "run_times": {"relaxation_and_ground_state": ["r²SCAN+U single point, 12 runs: from 5 s (10 atoms, 98 k-points, light settings) to 12 s (10 atoms, 98 k-points, spin-polarised) on 4 vCPUs, summing to 98 s.", "r²SCAN+U single point, 12 runs (spin-polarised): from 7 s (20 atoms, 64 k-points, light settings) to 21 s (10 atoms, 432 k-points) on 16 vCPUs, summing to 2.2 min.", "r²SCAN+U relaxation, 3 runs (spin-polarised): from 9 s (10 atoms, 98 k-points, 6 steps) to 30 s (20 atoms, 256 k-points, 4 steps) on 16 vCPUs, summing to 50 s.", "r²SCAN+U single point with band energies, 3 runs (20 atoms, 256 k-points, spin-polarised): from 18 s (bands at 15 k-points) to 26 s (bands at 46 k-points) on 16 vCPUs, summing to 65 s.", "r²SCAN+U single point with band energies (20 atoms, 32 k-points, bands at 9 k-points, spin-polarised): 12 s on 4 vCPUs (AMD EPYC 9R45).", "r²SCAN+U+SOC single point with band energies (20 atoms, 32 k-points, bands at 9 k-points): 35 s on 16 vCPUs (AMD EPYC).", "Together these used 83 vCPU-minutes."]}}